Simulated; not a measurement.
{"formula": "Na2OsO4", "space_group": "P-62m", "property": "infrared spectrum", "method": {"name": "r²SCAN, from the harmonic vibrations at Γ and the Born charges", "program": "dft", "known_error": "In our tests of r²SCAN on 200 measured infrared and Raman lines of 41 crystals, half of the frequencies were within 1.6% and nine in ten within 7%, soft ones worst, but no intensity was compared with a measurement."}, "notes": ["By symmetry, the optical modes are 6A1′ + 6E″, seen in Raman spectra alone; 6A2″, seen in infrared spectra alone; 14E′, seen in both Raman and infrared spectra; and 2A1″ + 6A2′, seen in neither.", "Only a few kinds of bond are examined in naming a mode's motion, so it may also stretch others.", "The lines are at their harmonic, transverse frequencies, and a negative one is imaginary. Stability away from Γ wasn't calculated. Intensities are areas, averaged over directions and for a mole of the formula as it's written. A relative one has the largest as 100, and is null where symmetry forbids the line. Brackets give the direction of the field that is absorbed. Only the main shares of the kinetic energy are given.", "The values leave out spin–orbit coupling.", "The remaining notes are on the crystal's structure and ground state.", "A real form can lie above another if it is made at high pressure or temperature. DFT can also misrank two forms, as r²SCAN puts rutile above anatase, and hcp Co above bcc."], "caution": "Some of these results are doubtful; see the notes after them.", "values": {"infrared_active_lines": 20, "strongest_line_cm-1": null, "as_calculated_for_the_unstable_structure": {"strongest_line_cm-1": null, "its_intensity_km_per_mol": null, "total_intensity_km_per_mol": 4633, "highest_polar_longitudinal_frequency_cm-1": 854, "lines": [{"frequency_cm-1": -134, "symmetry": "A2″ (∥ c)", "relative_intensity": 100, "raman_active": false, "kinetic_energy": "O 55%, Os 31%"}, {"frequency_cm-1": -108, "symmetry": "E″", "relative_intensity": null, "raman_active": true, "kinetic_energy": "Os 69%, O 29%"}, {"frequency_cm-1": 67, "symmetry": "A2′", "relative_intensity": null, "raman_active": false, "kinetic_energy": "Os 73%, O 22%"}, {"frequency_cm-1": 75, "symmetry": "E′ (⊥ c)", "relative_intensity": 0, "raman_active": true, "kinetic_energy": "Os 62%, O 21%, Na 17%"}, {"frequency_cm-1": 85, "symmetry": "E′ (⊥ c)", "relative_intensity": 6, "raman_active": true, "kinetic_energy": "O 52%, Na 34%"}, {"frequency_cm-1": 86, "symmetry": "A1′", "relative_intensity": null, "raman_active": true, "kinetic_energy": "Os 81%"}, {"frequency_cm-1": 95, "symmetry": "E″", "relative_intensity": null, "raman_active": true, "kinetic_energy": "O 59%, Os 26%"}, {"frequency_cm-1": 112, "symmetry": "A2′", "relative_intensity": null, "raman_active": false, "kinetic_energy": "O 83%"}, {"frequency_cm-1": 132, "symmetry": "E′ (⊥ c)", "relative_intensity": 6, "raman_active": true, "kinetic_energy": "Na 81%"}, {"frequency_cm-1": 137, "symmetry": "A1″", "relative_intensity": null, "raman_active": false, "kinetic_energy": "Na 99%"}, {"frequency_cm-1": 139, "symmetry": "A2″ (∥ c)", "relative_intensity": 0, "raman_active": false, "kinetic_energy": "Na 100%"}, {"frequency_cm-1": 150, "symmetry": "A2″ (∥ c)", "relative_intensity": 5, "raman_active": false, "kinetic_energy": "Na 96%"}, {"frequency_cm-1": 161, "symmetry": "E′ (⊥ c)", "relative_intensity": 0, "raman_active": true, "kinetic_energy": "Na 66%, O 33%"}, {"frequency_cm-1": 174, "symmetry": "E″", "relative_intensity": null, "raman_active": true, "kinetic_energy": "Na 81%, O 18%"}, {"frequency_cm-1": 187, "symmetry": "E′ (⊥ c)", "relative_intensity": 17, "raman_active": true, "kinetic_energy": "Na 68%, O 28%"}, {"frequency_cm-1": 200, "symmetry": "A2″ (∥ c)", "relative_intensity": 53, "raman_active": false, "kinetic_energy": "Na 75%, O 24%"}, {"frequency_cm-1": 211, "symmetry": "A1′", "relative_intensity": null, "raman_active": true, "kinetic_energy": "Na 78%, O 18%"}, {"frequency_cm-1": 216, "symmetry": "E′ (⊥ c)", "relative_intensity": 0, "raman_active": true, "kinetic_energy": "Na 56%, O 30%"}, {"frequency_cm-1": 219, "symmetry": "A2′", "relative_intensity": null, "raman_active": false, "kinetic_energy": "Na 74%, O 26%"}, {"frequency_cm-1": 243, "symmetry": "E′ (⊥ c)", "relative_intensity": 8, "raman_active": true, "kinetic_energy": "Na 69%, O 30%"}, {"frequency_cm-1": 264, "symmetry": "E′ (⊥ c)", "relative_intensity": 14, "raman_active": true, "kinetic_energy": "Na 87%"}, {"frequency_cm-1": 284, "symmetry": "A1′", "relative_intensity": null, "raman_active": true, "kinetic_energy": "O 82%"}, {"frequency_cm-1": 330, "symmetry": "E′ (⊥ c)", "relative_intensity": 9, "raman_active": true, "kinetic_energy": "O 83%"}, {"frequency_cm-1": 333, "symmetry": "A2′", "relative_intensity": null, "raman_active": false, "kinetic_energy": "O 84%"}, {"frequency_cm-1": 350, "symmetry": "A1″", "relative_intensity": null, "raman_active": false, "kinetic_energy": "O 99%"}, {"frequency_cm-1": 352, "symmetry": "E″", "relative_intensity": null, "raman_active": true, "kinetic_energy": "O 97%"}, {"frequency_cm-1": 422, "symmetry": "A2′", "relative_intensity": null, "raman_active": false, "kinetic_energy": "O 99%"}, {"frequency_cm-1": 427, "symmetry": "E′ (⊥ c)", "relative_intensity": 0, "raman_active": true, "kinetic_energy": "O 99%"}, {"frequency_cm-1": 501, "symmetry": "E″", "relative_intensity": null, "raman_active": true, "kinetic_energy": "O 97%", "motion": "stretches Os–O"}, {"frequency_cm-1": 510, "symmetry": "A2″ (∥ c)", "relative_intensity": 75, "raman_active": false, "kinetic_energy": "O 97%", "motion": "stretches Os–O"}, {"frequency_cm-1": 527, "symmetry": "E′ (⊥ c)", "relative_intensity": 15, "raman_active": true, "kinetic_energy": "O 95%", "motion": "stretches Os–O"}, {"frequency_cm-1": 540, "symmetry": "E″", "relative_intensity": null, "raman_active": true, "kinetic_energy": "O 99%", "motion": "stretches Os–O"}, {"frequency_cm-1": 542, "symmetry": "A2″ (∥ c)", "relative_intensity": 21, "raman_active": false, "kinetic_energy": "O 99%", "motion": "stretches Os–O"}, {"frequency_cm-1": 576, "symmetry": "A1′", "relative_intensity": null, "raman_active": true, "kinetic_energy": "O 97%", "motion": "stretches Os–O"}, {"frequency_cm-1": 623, "symmetry": "A1′", "relative_intensity": null, "raman_active": true, "kinetic_energy": "O 91%", "motion": "stretches Os–O"}, {"frequency_cm-1": 630, "symmetry": "E′ (⊥ c)", "relative_intensity": 29, "raman_active": true, "kinetic_energy": "O 93%", "motion": "stretches Os–O"}, {"frequency_cm-1": 796, "symmetry": "E′ (⊥ c)", "relative_intensity": 74, "raman_active": true, "kinetic_energy": "O 89%", "motion": "stretches Os–O"}, {"frequency_cm-1": 817, "symmetry": "A2′", "relative_intensity": null, "raman_active": false, "kinetic_energy": "O 87%", "motion": "stretches Os–O"}, {"frequency_cm-1": 845, "symmetry": "A1′", "relative_intensity": null, "raman_active": true, "kinetic_energy": "O 100%", "motion": "stretches Os–O"}, {"frequency_cm-1": 846, "symmetry": "E′ (⊥ c)", "relative_intensity": 3, "raman_active": true, "kinetic_energy": "O 99%", "motion": "stretches Os–O"}]}}, "structure": {"cell": {"a": 9.495, "c": 3.159}, "sites": [["Na", "1a", 0, 0, 0], ["Na", "2d", "1/3", "2/3", 0.5], ["Na", "3g", 0.3049, 0, 0.5], ["Os", "3f", 0.6703, 0, 0], ["O", "3g", 0.5425, 0, 0.5], ["O", "3g", 0.8064, 0, 0.5], ["O", "6j", 0.2159, 0.4325, 0]], "relaxed_in": "r²SCAN", "starting_structure": "a calculated one from the Materials Project"}, "ground_state": {"method": "r²SCAN", "program": "dft", "energy_above_hull_meV_per_atom": 10, "magnetic_order": "none"}, "notes_on_the_results": {"notes": ["The mode at 134i cm⁻¹ would give the strongest line if its frequency were real. No line or strength counts as a value, since the structure is unstable.", "The Born charges, as means over directions and each element's atoms, are 1.18 for Na, 5.60 for Os and −1.99 for O. A line's dipole needn't follow from the mean Born charges, since their principal values run from 0.91 to 1.57 for Na, from 2.39 to 9.33 for Os and from −3.91 to −0.94 for O.", "An imaginary frequency means that in r²SCAN the crystal would distort along that vibration. Moving the atoms along the vibration at 134i cm⁻¹ would lower the space group to P31m.", "The remaining notes are on the crystal's structure and ground state.", "The crystal lies 10 meV per atom above another structure of this formula, one built by analogy with a form of Na₂UO₄, in space group Pba2.", "At its size, the gap in r²SCAN is typically 20 to 40% too narrow, by our tests, and can be under half the real one."]}, "run_times": {"this_property": ["r²SCAN DFPT Γ-point phonons, permittivity and Born charges with their ground state (21 atoms, 192 k-points, further k-points of its own for the field's response): 3.9 min on 16 vCPUs (Intel Xeon)."]}}